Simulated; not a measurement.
{"material": "ZrO2 with S on 6.25% of the anion sites, stress-free", "series": ["Fluorite oxides with 4 S on anion sites, in a cell of 32 formula units, stress-free: the host changes", "ZrO2 with n S on anion sites, in a cell of 32 formula units, stress-free: the number n changes"], "method": "Plane-wave PAW DFT in our DFT code, with static nuclei, in a neutral periodic cell of 32 formula units, Zr32O60S4. Structures were searched with the learned potential PET-MAD, which also proposed the steps, and relaxed on r²SCAN+rVV10's forces at the k-point (¼, ¼, ¼). Values in r²SCAN, PBEsol and LDA are each relaxed again in that functional, on its own lattice, and HSE06's are single points on the r²SCAN+rVV10 structures. Energies, gaps and charges are taken on four k-points that include Γ, after a search for lower electronic states, which also tries spin in the main method, and in the others if the gap is narrow. A gap is between the last filled and the first empty level there, a defect's included. The smooth cutoff is centred at 570 eV, or 510 eV in HSE06. The cell's edges are free and its angles held. The polar phase's long axis is a, its polar and spacer layers alternate along b, and its polar axis is c. Space groups are those of the pure oxides. The starting state was tested for a plateau by relaxing its atoms further, towards 0.001 eV/Å, and then its cell if they moved, and any fall of over 0.5 meV per formula unit was kept. The reversed states and any minimum on a route weren't tested so. Coordinations are Hoppe's effective ones, with their weighted bond lengths. The dopants' and vacancies' sites aren't searched again in the reversed state, so it can differ in energy. Uniform reversal is a climbing elastic band on which the rows of anions along c are held in step, as is the ions' net shift along a and b. The atoms are otherwise free. A barrier is its top over the starting state. That top wasn't tested for a second unstable direction, so a lower way may lie beside it. The polarisation is half the charge that a reversal moves along c, by Berry phases. Those phases, and the images' and the reversed state's energies, are at (¼, ¼, ¼). The steepest slope is the field along c at which the band's own path would run downhill throughout. Nothing is relaxed in a field, so it only estimates the intrinsic coercive field. Real films switch by nuclei and moving walls, at lower fields. The free path holds no atoms, and its barrier depends on the cell's size. It was searched with PET-MAD, on which its way between the saddles rests. The other methods have only the saddle that is highest in the main one.", "known_errors": ["The checks against measurements give mean differences, for r²SCAN+rVV10 unless another method is named. Our marks were set beforehand. A value's is in brackets, and changes between compositions or stresses have to be within 50% of their size, with 80% going the right way.", "The polarisation by the tetragonal route, against spontaneous ones inferred from Y-doped HfO2 films: 12% off on 3 values (mark 20%). This met our marks.", "That polarisation, against √3 times the remanent one of (111) HfO2 films with Ce, Y or Zr: 2.1 times as large on 5 values (mark 20%); the changes are 46% off; 2 of 2 go the right way. This missed our marks. A remanent value counts only the part of a film that is polar and switches.", "The steepest slope of a uniform reversal's energy against its polarisation, on the route where it's least, against the coercive fields along c of (111) HfO2 films with Ce, Y or Zr: 7.7 times as large on 5 values (mark 50%). This missed our marks. Films switch by nuclei and moving walls.", "Barriers have no measured values. Other dopants weren't checked, nor the effects of vacancies or strain.", "VASP's r²SCAN+rVV10 differs by 4% on 22 barriers (of 74 meV per formula unit on average).", "In undoped crystals, on 24 barriers (of 106 meV per formula unit on average), the differences from the RPA are 5% for r²SCAN+rVV10, 7% for r²SCAN, 5% for PBEsol, 9% for LDA and 12% for HSE06.", "The free path is searched twice, the second time harder, and the lower sound one is kept. ", "Our DFT code warns that the Berry phases' mesh is coarse, but 2×2×4 k-points changed 15 polarisations by 0.3% at most.", "Another quasi-random arrangement of the dopants changed 48 uniform barriers by 11% on average, and 37 meV per formula unit at most."], "doubts": ["Some of these results are doubtful; see the notes after them."], "starting_state": {"r²SCAN+rVV10": {"a_b_c_A": [5.324, 5.143, 5.103], "volume_per_cation_site_A3": 34.93, "by_element": {"Zr": {"coordination": 6.5, "bond_A": 2.16, "bader_charge_e": 2.65}, "O": {"coordination": 3.4, "bond_A": 2.153, "bader_charge_e": -1.34}, "S": {"coordination": 3.7, "bond_A": 2.554, "bader_charge_e": -1.13}}, "mean_anion_shifts_from_fluorite_A": {"tetragonal_along_a": 0.384, "polar_along_c": 0.365, "antipolar_along_c": 0.37}}, "gap_eV": {"r²SCAN+rVV10": 2.71, "HSE06": 3.53}}, "uniform_reversal": {"by the tetragonal structure": {"motion": "The threefold oxygens go back through their fluorite sites, and the same layers end polar.", "barrier_meV_per_formula_unit": {"r²SCAN+rVV10": 101.0, "r²SCAN": 84.0, "PBEsol": 92.7, "LDA": 107.8, "HSE06": 78.2}, "HSE06_along_the_band": {"about": "The r²SCAN+rVV10 top is image 12, where the start is 0. HSE06 was run on each inner image whose r²SCAN+rVV10 energy over the start is positive and exceeds 80% of HSE06's at that top, and its highest counts as its top. Its own path wasn't relaxed.", "energy_by_image_meV_per_formula_unit": {"3": 50.1, "4": 63.9, "5": 70.0, "6": 78.2, "7": 76.1, "8": 66.2, "9": 58.1, "10": 67.9, "11": 77.2, "12": 77.6, "13": 72.9, "14": 63.5, "15": 49.7}}, "polarisation_uC_per_cm2": {"r²SCAN+rVV10": 65.4, "r²SCAN": 63.2, "PBEsol": 65.5, "LDA": 67.5}, "steepest_slope_as_a_field_there_and_back_MV_per_cm": {"r²SCAN+rVV10": [13.7, 13.8], "r²SCAN": [12.1, 12.3], "PBEsol": [13.6, 13.5], "LDA": [15.2, 15.4]}, "reversed_state's_energy_meV_per_formula_unit": {"r²SCAN+rVV10": 0.0, "r²SCAN": 0.0, "PBEsol": 0.0, "LDA": 0.0}, "r²SCAN+rVV10": {"band": "It began as a straight one by the undistorted tetragonal structure, since a band by way of the relaxed tetragonal minimum was higher.", "anions'_mean_travel_against_the_cations_A": 0.73, "effective_charge_of_an_anion_over_that_travel_e": -1.95, "images": {"charge_switched_uC_per_cm2": [0.0, 9.6, 19.2, 29.5, 40.6, 51.2, 59.2, 62.3, 63.7, 65.8, 67.2, 68.9, 70.5, 79.5, 90.6, 101.4, 111.6, 120.9, 130.8], "energy_meV_per_formula_unit": [0.0, 10.2, 36.0, 64.3, 82.4, 92.8, 100.7, 98.5, 91.2, 86.7, 92.5, 99.7, 100.9, 95.0, 82.0, 64.0, 36.3, 10.4, 0.0], "largest_force_left_eV_per_A": 0.08}}, "top": {"r²SCAN+rVV10": {"a_b_c_A": [5.378, 5.198, 5.17], "volume_per_cation_site_A3": 36.13, "by_element": {"Zr": {"coordination": 5.8, "bond_A": 2.136, "bader_charge_e": 2.65}, "O": {"coordination": 3.0, "bond_A": 2.132, "bader_charge_e": -1.34}, "S": {"coordination": 3.8, "bond_A": 2.517, "bader_charge_e": -1.14}}, "mean_anion_shifts_from_fluorite_A": {"tetragonal_along_a": 0.361, "polar_along_c": -0.034, "antipolar_along_c": -0.064}}, "gap_eV": {"r²SCAN+rVV10": 2.5, "HSE06": 3.3}}}, "with the layers changing roles": {"motion": "The spacer layers turn polar as the polar ones turn into spacers. Halfway is the Pbcn structure, or the tetragonal one where the antipolar shift vanishes.", "barrier_meV_per_formula_unit": {"r²SCAN+rVV10": 102.0, "PBEsol": 98.1, "LDA": 117.2, "HSE06": 72.0}, "polarisation_uC_per_cm2": {"r²SCAN+rVV10": 53.9, "PBEsol": 54.8, "LDA": 57.0}, "steepest_slope_as_a_field_there_and_back_MV_per_cm": {"r²SCAN+rVV10": [13.6, 4.8], "LDA": [15.1, 9.5]}, "reversed_state's_energy_meV_per_formula_unit": {"r²SCAN+rVV10": 79.9, "PBEsol": 73.0, "LDA": 84.6}, "no_field": "In PBEsol the band takes another way, or is too irregular for one.", "antipolar_shift_near_halfway_A": {"r²SCAN+rVV10": 0.16, "PBEsol": 0.15, "LDA": 0.12}, "r²SCAN+rVV10": {"anions'_mean_travel_against_the_cations_A": 0.599, "effective_charge_of_an_anion_over_that_travel_e": -1.96, "images": {"charge_switched_uC_per_cm2": [0.0, 10.9, 21.4, 34.3, 50.7, 64.7, 75.8, 82.9, 88.7, 92.9, 91.7, 99.3, 107.8], "energy_meV_per_formula_unit": [0.0, 12.5, 41.7, 69.5, 83.5, 97.6, 102.0, 99.0, 93.0, 89.7, 90.3, 85.8, 79.9], "largest_force_left_eV_per_A": 0.08}}, "top": {"r²SCAN+rVV10": {"a_b_c_A": [5.449, 5.172, 5.178], "volume_per_cation_site_A3": 36.48, "by_element": {"Zr": {"coordination": 5.7, "bond_A": 2.127, "bader_charge_e": 2.65}, "O": {"coordination": 3.0, "bond_A": 2.123, "bader_charge_e": -1.34}, "S": {"coordination": 3.7, "bond_A": 2.522, "bader_charge_e": -1.13}}, "mean_anion_shifts_from_fluorite_A": {"tetragonal_along_a": 0.393, "polar_along_c": -0.052, "antipolar_along_c": 0.182}}, "gap_eV": {"r²SCAN+rVV10": 2.75, "HSE06": 3.55}}}, "across the cation planes": {"motion": "The threefold oxygens go on through a plane of cations, by the Pbcm structure. That moves charge the opposite way to the other two routes.", "barrier_meV_per_formula_unit": {"r²SCAN+rVV10": 65.6, "r²SCAN": 72.1, "PBEsol": 67.8, "LDA": 67.2, "HSE06": 83.5}, "polarisation_uC_per_cm2": {"r²SCAN+rVV10": 51.5, "r²SCAN": 53.2, "PBEsol": 52.1, "LDA": 51.9}, "steepest_slope_as_a_field_there_and_back_MV_per_cm": {"r²SCAN+rVV10": [9.0, 8.9], "r²SCAN": [9.5, 9.4], "PBEsol": [9.4, 9.4], "LDA": [9.7, 9.8]}, "reversed_state's_energy_meV_per_formula_unit": {"r²SCAN+rVV10": -0.2, "r²SCAN": -0.2, "PBEsol": -0.2, "LDA": -0.3}, "r²SCAN+rVV10": {"anions'_mean_travel_against_the_cations_A": 0.544, "effective_charge_of_an_anion_over_that_travel_e": -2.06, "images": {"charge_switched_uC_per_cm2": [0.0, 6.8, 15.5, 26.5, 38.8, 51.5, 64.6, 77.0, 87.7, 96.2, 103.0], "energy_meV_per_formula_unit": [0.0, 5.1, 20.3, 41.3, 58.9, 65.4, 58.5, 40.5, 20.0, 5.1, -0.2], "largest_force_left_eV_per_A": 0.04}}, "top": {"r²SCAN+rVV10": {"a_b_c_A": [5.365, 5.069, 5.077], "volume_per_cation_site_A3": 34.52, "by_element": {"Zr": {"coordination": 6.0, "bond_A": 2.145, "bader_charge_e": 2.64}, "O": {"coordination": 3.1, "bond_A": 2.131, "bader_charge_e": -1.33}, "S": {"coordination": 3.9, "bond_A": 2.602, "bader_charge_e": -1.15}}, "mean_anion_shifts_from_fluorite_A": {"tetragonal_along_a": 0.383, "polar_along_c": 0.634, "antipolar_along_c": 0.634}}, "gap_eV": {"r²SCAN+rVV10": 2.76, "HSE06": 3.56}}}}, "easiest_uniform_route": {"r²SCAN+rVV10": "across the cation planes", "PBEsol": "across the cation planes", "LDA": "across the cation planes", "HSE06": "with the layers changing roles"}, "lowest_free_path_found": {"search": "PET-MAD relaxed 14 paths, towards 3 reversed states. The one that was kept, by its r²SCAN+rVV10 top, began as the route across the cation planes, taken by single rows of oxygen. It has 4 high summits in PET-MAD, of which r²SCAN+rVV10 refined 2.", "barrier_meV_per_formula_unit": {"r²SCAN+rVV10": 24.8, "r²SCAN": 24.0, "PBEsol": 22.4, "LDA": 25.2, "HSE06": 25.8}, "PET-MAD": {"deepest_well_on_the_way_under_both_polar_states_meV_per_formula_unit": 14}, "r²SCAN+rVV10": {"barrier_eV_per_cell": 0.79, "barrier_over_the_lowest_uniform_one": 0.38, "rows_of_oxygen_at_the_top": {"under a fifth of the way": 0, "on their way": 5, "over four fifths of the way": 3}}, "top": {"r²SCAN+rVV10": {"a_b_c_A": [5.335, 5.114, 5.133], "volume_per_cation_site_A3": 35.01, "by_element": {"Zr": {"coordination": 6.4, "bond_A": 2.155, "bader_charge_e": 2.65}, "O": {"coordination": 3.3, "bond_A": 2.146, "bader_charge_e": -1.34}, "S": {"coordination": 3.7, "bond_A": 2.567, "bader_charge_e": -1.14}}, "mean_anion_shifts_from_fluorite_A": {"tetragonal_along_a": 0.347, "polar_along_c": 0.758, "antipolar_along_c": 0.753}}, "gap_eV": {"r²SCAN+rVV10": 2.83, "HSE06": 3.64}}}, "changes": {"from": "ZrO2, stress-free", "the barrier to uniform reversal by the tetragonal structure, in meV per formula unit": {"r²SCAN+rVV10": 58.8, "r²SCAN": 43.2, "PBEsol": 51.2, "LDA": 68.8, "HSE06": 37.1, "methods_agree_on_the_sign": "yes"}, "the barrier to uniform reversal with the layers changing roles, in meV per formula unit": "Not compared, as the two cases' bands pass by different structures halfway.", "the barrier to uniform reversal across the cation planes, in meV per formula unit": {"r²SCAN+rVV10": -63.5, "r²SCAN": -70.3, "PBEsol": -67.0, "LDA": -63.5, "HSE06": -80.3, "methods_agree_on_the_sign": "yes"}, "the barrier on the lowest free path found, in meV per formula unit": {"r²SCAN+rVV10": -17.4, "r²SCAN": -16.8, "PBEsol": -19.2, "LDA": -13.1, "HSE06": -15.1, "methods_agree_on_the_sign": "yes", "note": "The two paths lead to different reversed states, by different routes, which the methods can rank differently. The two paths differ in kind, as only one has its rows in step at its top."}, "the polarisation that reverses by the tetragonal structure, in μC/cm²": {"r²SCAN+rVV10": 11.7, "r²SCAN": 11.5, "PBEsol": 11.0, "LDA": 11.1, "methods_agree_on_the_sign": "yes"}, "the polarisation that reverses across the cation planes, in μC/cm²": {"r²SCAN+rVV10": -15.0, "r²SCAN": -14.6, "PBEsol": -14.1, "LDA": -14.2, "methods_agree_on_the_sign": "yes"}}, "r²SCAN+rVV10_structure_at_the_top_across_the_cation_planes": {"cell_A": [[10.731, 0.0, 0.0], [0.0, 10.139, 0.0], [0.0, 0.0, 10.154]], "fractional_positions": {"Zr": "0.0192 0.0076 0.9840; 0.9997 0.0235 0.4781; 0.9834 0.2392 0.2203; 0.9848 0.2432 0.7405; 0.0132 0.5091 0.9882; 0.0041 0.5138 0.4738; 0.9841 0.7432 0.2293; 0.9882 0.7460 0.7395; 0.2330 0.0046 0.2225; 0.2308 0.0435 0.7281; 0.2685 0.2438 0.9886; 0.2614 0.2438 0.4596; 0.2276 0.5048 0.2211; 0.2305 0.5065 0.7595; 0.2682 0.7436 0.9937; 0.2578 0.6836 0.4888; 0.5169 0.0047 0.9919; 0.5191 0.0435 0.4863; 0.4814 0.2437 0.2258; 0.4885 0.2439 0.7549; 0.5222 0.5049 0.9933; 0.5193 0.5065 0.4549; 0.4817 0.7435 0.2207; 0.4920 0.6834 0.7257; 0.7307 0.0074 0.2304; 0.7501 0.0235 0.7365; 0.7665 0.2393 0.9941; 0.7651 0.2431 0.4740; 0.7367 0.5090 0.2260; 0.7459 0.5138 0.7405; 0.7659 0.7434 0.9850; 0.7617 0.7459 0.4748", "O": "0.1254 0.1506 0.1061; 0.1169 0.1532 0.3533; 0.1218 0.1687 0.6067; 0.1258 0.1545 0.8621; 0.0477 0.4261 0.2185; 0.1882 0.4260 0.4537; 0.0581 0.4191 0.7654; 0.1951 0.4304 0.9946; 0.1219 0.6513 0.1074; 0.1175 0.6475 0.3528; 0.1143 0.6225 0.6116; 0.1186 0.6468 0.8662; 0.0518 0.9263 0.2168; 0.0543 0.9356 0.7451; 0.1939 0.9266 0.9972; 0.3750 0.0989 0.1072; 0.3769 0.1027 0.3513; 0.3749 0.1390 0.6073; 0.3730 0.1026 0.8630; 0.2988 0.3199 0.2171; 0.4408 0.3288 0.4394; 0.3090 0.3288 0.7751; 0.4513 0.3199 0.9969; 0.3750 0.5945 0.1072; 0.3684 0.5875 0.3478; 0.3749 0.5566 0.6072; 0.3814 0.5875 0.8666; 0.3027 0.8213 0.2090; 0.4473 0.8213 0.0050; 0.6245 0.1506 0.1083; 0.6241 0.1545 0.3524; 0.6281 0.1686 0.6077; 0.6329 0.1532 0.8612; 0.5547 0.4303 0.2197; 0.6916 0.4189 0.4489; 0.5616 0.4261 0.7603; 0.7021 0.4261 0.9960; 0.6280 0.6514 0.1069; 0.6313 0.6465 0.3483; 0.6357 0.6226 0.6027; 0.6324 0.6475 0.8617; 0.5559 0.9265 0.2171; 0.6956 0.9356 0.4687; 0.6981 0.9264 0.9976; 0.8749 0.0958 0.1072; 0.8714 0.1078 0.3528; 0.8749 0.1099 0.6073; 0.8786 0.1079 0.8615; 0.8053 0.3224 0.2221; 0.9392 0.3320 0.4831; 0.8106 0.3320 0.7315; 0.9446 0.3224 0.9924; 0.8749 0.6061 0.1072; 0.8723 0.6049 0.3554; 0.8749 0.6093 0.6072; 0.8776 0.6049 0.8590; 0.8065 0.8265 0.2354; 0.9378 0.8362 0.4768; 0.8121 0.8362 0.7379; 0.9434 0.8265 0.9788", "S": "0.2091 0.9249 0.4780; 0.4617 0.8047 0.4767; 0.2883 0.8046 0.7375; 0.5409 0.9248 0.7362"}}, "notes_on_the_results": {"doubts": ["A force of 0.08 eV/Å is left in the top of the route by the tetragonal structure.", "In r²SCAN+rVV10 the band by the tetragonal structure turns sharply at its highest image, which thus wasn't climbing when the band ended. So that barrier is only that image's height, and may be no saddle's.", "In r²SCAN, the reversed state of the route with the layers changing roles relaxed to a structure nearer to the Pbcn phase. It ended 0.19 Å rms from the pure Pbcn phase, with 0 atoms over 0.7 Å from its sites, and 7% of the way to the polar phase."]}, "run_times": ["tighter r²SCAN+rVV10 relaxations of the phases in our DFT code, 5 runs (96 atoms): 42 to 79 s each on 8 vCPUs (AMD EPYC 9755).", "one route's r²SCAN+rVV10 relaxations and elastic bands in our DFT code, with starts and steps from PET-MAD, 4 runs (96 atoms): 692 to 1,598 s each on 8 vCPUs (AMD EPYC 9755, Intel Xeon 6975P-C).", "a search for paths with PET-MAD, and its r²SCAN+rVV10 saddles in our DFT code, 2 runs (96 atoms): 1,094 to 1,206 s each on 16 vCPUs (AMD EPYC 9755, Intel Xeon 6975P-C).", "r²SCAN+rVV10 single points in our DFT code, with a search for lower electronic states and Bader charges (96 atoms): 1,465 s on 8 vCPUs (Intel Xeon).", "the phases, bands and saddle relaxed again in r²SCAN, in our DFT code, with steps from PET-MAD (96 atoms): 1,430 s on 8 vCPUs (Intel Xeon).", "tighter r²SCAN relaxations of the phases in our DFT code (96 atoms): 277 s on 8 vCPUs (AMD EPYC 9755).", "r²SCAN single points in our DFT code, with a search for lower electronic states (96 atoms): 945 s on 8 vCPUs (AMD EPYC 9755).", "the phases, bands and saddle relaxed again in PBEsol, in our DFT code, with steps from PET-MAD (96 atoms): 1,412 s on 8 vCPUs (Intel Xeon).", "tighter PBEsol relaxations of the phases in our DFT code (96 atoms): 209 s on 8 vCPUs (AMD EPYC 9755).", "PBEsol single points in our DFT code, with a search for lower electronic states (96 atoms): 198 s on 8 vCPUs (AMD EPYC 9755).", "the phases, bands and saddle relaxed again in LDA, in our DFT code, with steps from PET-MAD (96 atoms): 2,516 s on 8 vCPUs (Intel Xeon).", "tighter LDA relaxations of the phases in our DFT code (96 atoms): 220 s on 8 vCPUs (AMD EPYC 9755).", "LDA single points in our DFT code, with a search for lower electronic states (96 atoms): 200 s on 8 vCPUs (AMD EPYC 9755).", "HSE06 single points in our DFT code, with a search for lower electronic states, 3 runs (96 atoms): 13 to 89 s each on one H100.", "r²SCAN+rVV10 single points in our DFT code, with a search for lower electronic states and Berry phases (96 atoms): 4,240 s on 8 vCPUs (Intel Xeon).", "r²SCAN single points in our DFT code, with a search for lower electronic states and Berry phases (96 atoms): 1,699 s on 8 vCPUs (AMD EPYC 9755).", "PBEsol single points in our DFT code, with a search for lower electronic states and Berry phases (96 atoms): 740 s on 8 vCPUs (AMD EPYC 9755).", "LDA single points in our DFT code, with a search for lower electronic states and Berry phases (96 atoms): 805 s on 8 vCPUs (AMD EPYC 9755)."]}